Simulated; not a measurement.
{"formula": "Ni5Pt4Au", "space_group": "P4/mmm", "property": "magnetic ground state among collinear orders", "method": {"name": "r²SCAN", "program": "dft", "known_error": "On metals of V to Ni other than oxides and halides in our tests, it told rightly whether a magnet has a net moment or is an antiferromagnet in 82 of 96, made strong magnets' net moments 14% too large on average, and gave moments to 13 of 22 that have no magnetic order. Its competing phases and elements may have used any of our builds. Put on one zero, their energies agreed within 0.13 meV per atom in nine of ten, but about one magnetic run in fifty ended in another state."}, "notes": ["The moments are spins alone, and a site's is that within a sphere whose radius is about 0.4 of its atom's shortest bond.", "A label such as Ni1 counts that element's sites, in the structure's order.", "The values with spin–orbit coupling rest on a further run, with no atom moved and the spins started along c. All the others leave it out.", "Moments that are too large can reverse the polarisation's sign, as they do in iron.", "In our tests r²SCAN made most magnetic metals' net moments too large, a few by over half. A weak moment can be several times too large, and even a large one may not be real."], "caution": "Some of these results are doubtful; see the notes after them.", "values": {"magnetic_order": "ferromagnetic", "kind_of_order_is_decided_in_this_method": false, "net_moment_μB_per_formula_unit": 5.82, "magnetisation_T": 0.51, "site_moments_μB": {"Ni1": 0.99, "Ni2": 0.97, "Ni3": 0.84, "Pt1": 0.4, "Pt2": 0.4}, "spin_polarisation_at_fermi_level_percent": -63, "with_spin_orbit": {"sizes_of_spin_moments_μB": {"Ni": {"from": 0.82, "to": 0.96}, "Pt": 0.38}, "net_spin_moment_μB_per_formula_unit": 5.65}, "without_it_on_the_same_k_points": {"sizes_of_spin_moments_μB": {"Ni": {"from": 0.86, "to": 1.0}, "Pt": 0.4}, "net_spin_moment_μB_per_formula_unit": 5.87}, "list_of_orders": [{"order": "parallel spins", "energy_meV_per_magnetic_atom": 0}, {"order": "spins opposed in none of the Ni2–Ni3 pairs at 3.52 Å, none of the Ni1–Ni2 pairs at 3.56 Å and all of the Ni3–Ni3 pairs at 3.79 Å", "energy_meV_per_magnetic_atom": 2.2}, {"order": "spins opposed in none of the Ni2–Ni3 pairs at 3.52 Å, all of the Ni1–Ni2 pairs at 3.56 Å and none of the Ni3–Ni3 pairs at 3.79 Å (0.4 μB on only half of the Pt)", "energy_meV_per_magnetic_atom": 21}]}, "structure": {"cell": {"a": 2.724, "c": 17.915}, "sites": [["Ni", "1a", 0, 0, 0], ["Ni", "2g", 0, 0, 0.1982], ["Ni", "2g", 0, 0, 0.3945], ["Pt", "2h", 0.5, 0.5, 0.099], ["Pt", "2h", 0.5, 0.5, 0.297], ["Au", "1d", 0.5, 0.5, 0.5]], "relaxed_in": "r²SCAN", "starting_structure": "a calculated one from the Alexandria database"}, "ground_state": {"method": "r²SCAN", "program": "dft", "energy_above_hull_meV_per_atom": 32}, "notes_on_the_results": {"notes": ["By their coarse meshes of k-points, the list's energies can be several meV off.", "The polarisation is averaged over about 0.1 eV, and is negative since it favours the minority spin.", "The magnetic order is undecided, since the lowest states are too close to rank with confidence. One of them has opposed spins and no net moment, and the values are for another.", "This is the lowest state found from 45 collinear starts. The list's distances and energies, per Ni, are from rougher runs with fewer k-points, on the structure relaxed from parallel spins. With the full k-points, and relaxed only where that promised a gain, the best other state lies 1.4 meV per Ni higher. The list leaves out further states, from +22 up."]}}